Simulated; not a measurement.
{"formula": "C30H20Cu4N2O16", "space_group": "P-1", "property": "magnetic ground state among collinear orders", "method": {"name": "r²SCAN+rVV10", "program": "dft", "known_error": "On insulators without a U in our tests, it told rightly whether a magnet has a net moment or is an antiferromagnet in 124 of 135, missed measured ordered moments by 0.4 μB on average, and gave an order to 9 of 22 that really have none. Its competing phases and elements may have used any of our builds. Put on one zero, their energies agreed within 0.13 meV per atom in nine of ten, but about one magnetic run in fifty ended in another state."}, "notes": ["The moments are spins alone, and a site's is that within a sphere whose radius is about 0.4 of its atom's shortest bond.", "A label such as Cu1 counts that element's sites, in the structure's order.", "r²SCAN binds monovalent Cu in oxides too weakly against divalent Cu and the metal, by about 0.1 eV for each Cu atom in our test against measurement. So it makes Cu₂O unstable against CuO and Cu, though the real one is stable.", "Without a U, the gap in r²SCAN+rVV10 of a compound with moments on an open d shell can be several times too narrow."], "caution": "Some of these results are doubtful; see the notes after them.", "values": {"magnetic_order": "antiferromagnetic", "kind_of_order_is_decided_in_this_method": true, "net_moment_μB_per_formula_unit": 0.0, "site_moments_μB": {"N": [0.05, -0.05], "Cu1": [0.69, -0.69], "Cu2": [0.69, -0.69], "O4": [0.05, -0.05], "O5": [0.05, -0.05], "O6": [0.04, -0.04], "O7": [0.05, -0.05]}, "list_of_orders": [{"order": "spins opposed in all of the Cu2–Cu2 pairs at 2.99 Å, none of the Cu1–Cu1 pairs at 6.38 Å, all at 7.25 Å and none at 7.56 Å", "energy_meV_per_magnetic_atom": -2.6}, {"order": "the ground state's order (spins opposed in all of the Cu2–Cu2 pairs at 2.99 Å, all of the Cu1–Cu1 pairs at 6.38 Å, none at 7.25 Å and all at 7.56 Å)", "energy_meV_per_magnetic_atom": -2.6}, {"order": "spins opposed in all of the Cu2–Cu2 pairs at 2.99 Å, none of the Cu1–Cu1 pairs at 6.38 Å, none at 7.25 Å and all at 7.56 Å", "energy_meV_per_magnetic_atom": -2.5}, {"order": "parallel spins", "energy_meV_per_magnetic_atom": 0}]}, "structure": {"cell": {"a": 8.124, "b": 9.942, "c": 10.772, "alpha": 63.18, "beta": 72.64, "gamma": 76.49}, "sites": [["N", "2i", 0.1788, 0.3154, 0.2667], ["H", "2i", 0.0088, 0.1561, 0.398], ["H", "2i", 0.0632, 0.1178, 0.8893], ["H", "2i", 0.1213, 0.1402, 0.7108], ["H", "2i", 0.127, 0.7219, 0.4357], ["H", "2i", 0.2175, 0.624, 0.3004], ["H", "2i", 0.2417, 0.6418, 0.967], ["H", "2i", 0.2691, 0.0389, 0.5735], ["H", "2i", 0.3343, 0.4862, 0.1469], ["H", "2i", 0.381, 0.9006, 0.9397], ["H", "2i", 0.4583, 0.6013, 0.5677], ["Cu", "2i", 0.32, 0.1941, 0.156], ["Cu", "2i", 0.4967, 0.8651, 0.1421], ["C", "2i", 0.0248, 0.67, 0.5265], ["C", "2i", 0.0354, 0.4623, 0.4506], ["C", "2i", 0.0504, 0.2602, 0.3809], ["C", "2i", 0.0741, 0.0609, 0.8205], ["C", "2i", 0.1046, 0.9789, 0.162], ["C", "2i", 0.1662, 0.5202, 0.3293], ["C", "2i", 0.2327, 0.4445, 0.2413], ["C", "2i", 0.2528, 0.8494, 0.7805], ["C", "2i", 0.2807, 0.6927, 0.852], ["C", "2i", 0.2923, 0.9174, 0.6325], ["C", "2i", 0.3538, 0.6027, 0.7764], ["C", "2i", 0.3673, 0.8269, 0.5569], ["C", "2i", 0.3832, 0.4342, 0.8589], ["C", "2i", 0.4002, 0.67, 0.6276], ["C", "2i", 0.4037, 0.9025, 0.3975], ["O", "2i", 0.1244, 0.1161, 0.1127], ["O", "2i", 0.1947, 0.9283, 0.8647], ["O", "2i", 0.2171, 0.866, 0.1983], ["O", "2i", 0.316, 0.0292, 0.3457], ["O", "2i", 0.3481, 0.3886, 0.9929], ["O", "2i", 0.4427, 0.3537, 0.7891], ["O", "2i", 0.5147, 0.8338, 0.329], ["O", "2i", 0.4953, 0.9118, 0.944]], "relaxed_in": "r²SCAN+rVV10", "starting_structure": "a measured one from the Crystallography Open Database"}, "ground_state": {"method": "r²SCAN+rVV10", "program": "dft", "energy_above_hull_meV_per_atom": 224}, "notes_on_the_results": {"notes": ["By their coarse meshes of k-points, the list's energies can be several meV off.", "Spins are opposed in all of the Cu2–Cu2 pairs at 3.02 Å and in none of the Cu1–Cu2 pairs at 3.30 Å.", "This is the lowest state found from 34 collinear starts. The list's distances and energies, per Cu, are from rougher runs with fewer k-points, on the structure relaxed from parallel spins. With the two compared states relaxed and with the full k-points, this state lies 3.7 meV per Cu below parallel spins. The list leaves out further states, from −2.4 up."]}}